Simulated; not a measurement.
{"formula": "Sr2TaO3N", "space_group": "Immm", "property": "lattice thermal conductivity", "of": {"temperature_K": 300}, "method": {"name": "harmonic phonons by finite displacements in r²SCAN", "program": "Our DFT code for the forces and phonopy 4.13 for the interpolation, with our own scripts for the force constants and sums", "known_error": "In our tests of r²SCAN, 11 of 136 crystals with a measured structure had an imaginary mode, and in 7 crystals whose lowest mode was at 20i to 73i cm⁻¹, VASP's lay within 9 cm⁻¹ of it."}, "notes": ["The values leave out spin–orbit coupling."], "caution": "The crystal's structure or ground state is in some doubt; see the notes after the results.", "structure": {"cell": {"a": 4.004, "b": 4.054, "c": 12.662}, "sites": [["Sr", "4i", 0, 0, 0.3547], ["Ta", "2a", 0, 0, 0], ["O", "2b", 0, 0.5, 0.5], ["O", "4i", 0, 0, 0.1605], ["N", "2d", 0.5, 0, 0.5]], "relaxed_in": "r²SCAN", "starting_structure": "a calculated one from the Materials Project"}, "values": {"conductivity_W_per_m_K": null}, "ground_state": {"method": "r²SCAN", "program": "our DFT code", "energy_above_hull_meV_per_atom": 46, "magnetic_order": "none"}, "notes_on_the_results": {"notes": ["No conductivity was calculated, since the Boltzmann equation needs every phonon to be real.", "There are imaginary modes at 7 of the 12 wavevectors that were calculated. The lowest calculated mode is 167i cm⁻¹ at Γ. It has 55% of its kinetic energy on O, 27% on Ta and 18% on N, and moves the atoms mostly along b. So the crystal would distort at 0 K, unless zero-point motion prevents it. Heat can make such a structure stable, which harmonic phonons can't show.", "The remaining notes are on the crystal's structure and ground state.", "The crystal lies 46 meV per atom above another structure of this formula, one from OQMD in space group Cmcm.", "At its size, the gap in r²SCAN is typically 20 to 40% too narrow, by our tests, and can be under half the real one."]}, "run_times": {"this_property": ["Our DFT code, r²SCAN single point, 11 runs (7 atoms, 256 k-points): 10 to 23 s each on 4 vCPUs, summing to 2.8 min.", "Our DFT code, r²SCAN single point, 66 runs: from 8 s (14 atoms, 128 k-points) to 31 s (28 atoms, 64 k-points) on 16 vCPUs, summing to 17 min.", "Our DFT code, r²SCAN DFPT permittivity and Born charges with their ground state (7 atoms, 240 k-points, further k-points of its own for the field's response): 25 s on 16 vCPUs (AMD EPYC).", "phonopy, phonon spectrum and thermal properties from given force constants (7 atoms): 3 s on 4 vCPUs (AMD EPYC).", "phonopy, phonon density of states from given force constants (7 atoms): 2 s on 4 vCPUs (AMD EPYC).", "Together these used 4.9 vCPU-hours."]}}